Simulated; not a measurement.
{"formula": "EuMoO4Br", "space_group": "P-1", "property": "electric field gradients and quadrupole couplings", "method": {"name": "r²SCAN", "program": "dft", "known_error": "In our tests on 74 crystals, none a known magnet or with a U, 83 quadrupole couplings lay typically 10% from the measured ones, but small ones can be far off, and in four salts with nearly degenerate d orbitals Fe's Mössbauer splittings were mostly 1.6 to 3 times too large."}, "notes": ["The gradients are for atoms at rest. Vzz is the tensor's principal value of largest size. A coupling is the size of eQVzz/h, for the isotope's tabulated quadrupole moment Q (Stone, IAEA, INDC(NDS)-0833, 2021). A site's number counts its element's sites in the structure's order.", "Spin–orbit coupling is left out, which can move the gradients at and beside Eu. In our tests it moved some heavy elements' by next to nothing, and Bi's in Bi₂Se₃ by over half.", "The gradients are those of the magnetic state, whose order, uneven filling of the orbitals or slight distortion can give a site a gradient or an asymmetry that the structure's symmetry forbids. Where it makes a site's atoms differ, the largest is given. An NQR line leaves out the hyperfine field of that order, which would split it.", "The remaining notes are on the crystal's structure and ground state.", "r²SCAN can make the volume of a compound of divalent Eu 5% too small. It also binds trivalent Eu too weakly, by about 0.6 eV for each Eu atom beyond its usual error, in our test against measurement.", "r²SCAN can choose the wrong magnetic order in a metal."], "caution": "Some of these results are doubtful; see the notes after them.", "structure": {"cell": {"a": 6.87, "b": 7.337, "c": 11.332, "alpha": 105.89, "beta": 106.77, "gamma": 92.72}, "sites": [["Eu", "2i", 0.1052, 0.3545, 0.2338], ["Eu", "2i", 0.1587, 0.1298, 0.7423], ["Mo", "2i", 0.224, 0.8151, 0.1301], ["Mo", "2i", 0.274, 0.592, 0.6276], ["O", "2i", 0.1001, 0.0186, 0.1791], ["O", "2i", 0.1144, 0.6547, 0.1949], ["O", "2i", 0.1663, 0.734, 0.9624], ["O", "2i", 0.1574, 0.7928, 0.6958], ["O", "2i", 0.1793, 0.5081, 0.4581], ["O", "2i", 0.2062, 0.4211, 0.6982], ["O", "2i", 0.46, 0.3524, 0.3259], ["O", "2i", 0.4897, 0.867, 0.2032], ["Br", "2i", 0.2411, 1.0033, 0.4865], ["Br", "2i", 0.3162, 0.2922, 0.0254]], "relaxed_in": "r²SCAN", "starting_structure": "a guess, made by putting other elements into another crystal's structure, and relaxing or resizing it with learned potentials"}, "values": {"sites": {"Eu1": {"Vzz_1e21_V_per_m2": null}, "Eu2": {"Vzz_1e21_V_per_m2": null}, "Mo1": {"Vzz_1e21_V_per_m2": 8.38, "asymmetry": 0.39, "isotope": "95Mo", "quadrupole_coupling_size_MHz": 4.46, "highest_NQR_line_MHz": 1.3}, "Mo2": {"Vzz_1e21_V_per_m2": 6.4, "asymmetry": 0.64, "isotope": "95Mo", "quadrupole_coupling_size_MHz": 3.4, "highest_NQR_line_MHz": 0.956}, "O1": {"Vzz_1e21_V_per_m2": -3.19, "asymmetry": 0.85, "isotope": "17O", "quadrupole_coupling_size_MHz": 1.97, "highest_NQR_line_MHz": 0.535}, "O2": {"Vzz_1e21_V_per_m2": -3.16, "asymmetry": 0.7, "isotope": "17O", "quadrupole_coupling_size_MHz": 1.96, "highest_NQR_line_MHz": 0.544}, "O3": {"Vzz_1e21_V_per_m2": 1.87, "asymmetry": 0.68, "isotope": "17O", "quadrupole_coupling_size_MHz": 1.16, "highest_NQR_line_MHz": 0.323}, "O4": {"Vzz_1e21_V_per_m2": 3.02, "asymmetry": 0.83, "isotope": "17O", "quadrupole_coupling_size_MHz": 1.87, "highest_NQR_line_MHz": 0.508}, "O5": {"Vzz_1e21_V_per_m2": 2.79, "asymmetry": 0.78, "isotope": "17O", "quadrupole_coupling_size_MHz": 1.73, "highest_NQR_line_MHz": 0.473}, "O6": {"Vzz_1e21_V_per_m2": -2.83, "asymmetry": 0.86, "isotope": "17O", "quadrupole_coupling_size_MHz": 1.75, "highest_NQR_line_MHz": 0.475}, "O7": {"Vzz_1e21_V_per_m2": -2.38, "asymmetry": 0.93, "isotope": "17O", "quadrupole_coupling_size_MHz": 1.47, "highest_NQR_line_MHz": 0.394}, "O8": {"Vzz_1e21_V_per_m2": -2.27, "asymmetry": 0.99, "isotope": "17O", "quadrupole_coupling_size_MHz": 1.4, "highest_NQR_line_MHz": 0.372}, "Br1": {"Vzz_1e21_V_per_m2": 26.3, "asymmetry": 0.65, "Vzz_axis": "at 57° to its shortest bond (to Eu)", "isotope": "79Br", "quadrupole_coupling_size_MHz": 196, "highest_NQR_line_MHz": 105}, "Br2": {"Vzz_1e21_V_per_m2": 11.0, "asymmetry": 0.56, "Vzz_axis": "at 12° to its shortest bond (to Eu)", "isotope": "79Br", "quadrupole_coupling_size_MHz": 81.9, "highest_NQR_line_MHz": 43.1}}}, "ground_state": {"method": "r²SCAN", "program": "dft", "energy_above_hull_meV_per_atom": 0, "magnetic_order": "ferromagnetic", "kind_of_order_is_decided_in_this_method": false}, "notes_on_the_results": {"notes": ["In 10²¹ V/m², Vzz comes out as +11.6 (asymmetry 0.67) at Eu1 and +14.4 (asymmetry 0.59) at Eu2. That isn't given as a value, since the f shell isn't half full, and this calculation can't be relied on for which of its orbitals are filled.", "At Mo1, Mo2, O1, O2, O3, O4, O5, O6, O7 and O8, a coarser mesh of k-points may change the gradient by up to a quarter, or by 0.04 × 10²¹ V/m² where it is small.", "Where the asymmetry is near 1, Vzz's sign and axis say little.", "The remaining notes are on the crystal's structure and ground state.", "Its Eu has a moment of about 6 μB, which marks it as trivalent, or nearly so. The real trivalent ion has no moment in its ground state, since its orbital moment, which is left out here, cancels its spin. r²SCAN also puts its one empty majority-spin 4f level at or just above the Fermi level, which closes any real gap or makes it far too narrow.", "The magnetic order is undecided, since the lowest states are too close to rank with confidence.", "The ground state's Fermi level lies about 0.3 eV below a gap of about 2.5 eV, with 4 holes between them for every 28 atoms. r²SCAN puts europium's filled 4f states too high, which often closes a gap, and then makes its magnetic order unreliable. In that functional the crystal's electrons nearly fill whole bands, so the real one may well be a semiconductor."]}, "run_times": {"this_property": ["r²SCAN single point with electric field gradients, 2 runs (28 atoms, spin-polarised): 6.8 min (120 k-points) and 13 min (240 k-points) on 16 vCPUs (Intel Xeon).", "r²SCAN single point (28 atoms, 240 k-points, spin-polarised): 10 min on 32 vCPUs (Intel Xeon).", "Together these used 11 vCPU-hours."]}}